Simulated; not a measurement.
{"formula": "Ti6Fe5Ni", "space_group": "Cmmm", "property": "plasma frequency and Fermi velocity", "method": {"name": "r²SCAN", "program": "The DFT code and BoltzTraP2 26.3.1", "known_error": "In our tests on 28 metals, its plasma frequencies missed the measured ones by 13% in the median and were mostly too high, most of all in the magnets Fe and FeSn, at 1.7 and 2.6 times the measured."}, "notes": ["BoltzTraP2 interpolated the bands from 1530 irreducible k-points. The sums over the Fermi surface are at 300 K, without spin–orbit coupling. The plasma frequency is Drude's, unscreened. All electrons are taken to have one mean free path λ, which isn't calculated. Correlations that make electrons heavier are left out.", "These are the figures of the magnetic order that is given, and can change much with that order.", "The remaining notes are on the crystal's structure and ground state.", "r²SCAN puts the magnetic metals Cr, Fe and Co too low in energy beside many of their compounds, so one that has been made can seem unstable, most of all where that element is among its competing phases.", "r²SCAN can give a metal moments that are too large, or that the real one lacks, and can choose the wrong order."], "structure": {"cell": {"a": 4.21, "b": 12.622, "c": 5.956}, "sites": [["Ti", "4k", 0, 0, 0.2446], ["Ti", "8n", 0, 0.331, 0.2486], ["Fe", "2b", 0.5, 0, 0], ["Fe", "4i", 0, 0.1666, 0], ["Fe", "4j", 0, 0.1651, 0.5], ["Ni", "2c", 0.5, 0, 0.5]], "relaxed_in": "r²SCAN", "starting_structure": "a calculated one from the Alexandria database"}, "values": {"plasma_frequency_eV": 3.91, "rms_fermi_velocity_1e5_m_per_s": 3.99, "resistivity_times_mean_free_path_1e-16_ohm_m2": 13.8, "lowest_plasma_frequency_eV": 3.83, "highest_plasma_frequency_eV": 4.04, "resistivity_times_mean_free_path_along_best_axis_1e-16_ohm_m2": 13.1, "resistivity_times_mean_free_path_along_worst_axis_1e-16_ohm_m2": 14.9, "spin_polarisation_of_current_percent": 65}, "ground_state": {"method": "r²SCAN", "program": "dft", "energy_above_hull_meV_per_atom": 14, "magnetic_order": "ferrimagnetic"}, "notes_on_the_results": {"notes": ["The plasma frequency is 4.04 eV along a, 3.87 along c and 3.83 along b, with a root mean square of 3.91.", "The resistivity times λ is 13.1 × 10⁻¹⁶ Ω m² along a, 13.6 along c and 14.9 along b, with a harmonic mean of 13.8.", "The mean plasma frequency is 3.56 eV for the majority spin and 1.63 eV for the minority spin, which add in squares. In these sums the two spins have 0.35 and 0.13 states per eV and atom, with root-mean-square velocities of 4.27 and 3.14 × 10⁵ m/s. With one relaxation time, the current's spin polarisation is 65%, in favour of the majority spin."]}, "run_times": {"this_property": ["r²SCAN single point with band energies, 11 runs (12 atoms, 540 k-points, spin-polarised): from 22 s (bands at 99 k-points) to 52 s (bands at 303 k-points) on 16 vCPUs, summing to 6.6 min.", "BoltzTraP2, band interpolation and Boltzmann transport, 4 runs (12 atoms, 19 bands): from 5 s (99 irreducible k-points) to 17 s (1,530 irreducible k-points) on 4 vCPUs (Intel Xeon), summing to 36 s.", "Together these used 1.8 vCPU-hours."]}}